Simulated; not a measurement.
{"formula": "SmCuPCl", "space_group": "R-3m", "property": "effective masses", "method": {"name": "r²SCAN+rVV10 without spin–orbit coupling or phonons, as the bare bands' conductivity masses, averaged over each edge's carriers at 300 K", "program": "Our DFT code and BoltzTraP2 26.3.1", "known_error": "We have no test with 4f electrons in the core, and in our tests against HSE06 with spin–orbit coupling, r²SCAN's mean masses were 8% off for the electrons of 12 semiconductors and 13% off for the holes of nine, which were mostly too light."}, "notes": ["A carrier's mass is the harmonic mean over directions.", "The distance to the next band is the least at one k-point, among the states within 0.1 eV of the edge.", "Real 4f levels, which are left out, can lie within the gap, and then take the place of a band edge.", "Spin–orbit coupling splits a degenerate valence top, and can make the holes' density-of-states mass lighter.", "Coordinates of k are in the reciprocal axes of the conventional cell.", "The remaining notes are on the crystal's structure and ground state.", "Sm is calculated as trivalent, with its 4f electrons held in the core, so their moment and levels are left out. Its PAW file is pslibrary's, regenerated with an added f projector that was set by agreement with VASP.", "Sm's empty 4f level may really lie below the conduction band, and narrow the gap. Sm is really divalent in salts such as its diiodide, but is held trivalent here. So this crystal may really lie above a mixture that holds Sm²⁺.", "r²SCAN+rVV10 puts Cu's and Ag's filled d levels too high, so such a compound's gap is typically 0.6 to 1.1 eV too narrow, and can close."], "values": {"electron_mass_mₑ": 0.68, "electron_masses_by_direction_mₑ": {"in the ab plane": 0.59, "along c": 1.0}, "electron_density_of_states_mass_mₑ": 1.6, "effective_density_of_conduction_states_at_300_K_per_cm3": 5.1e+19, "conduction_bottom_at": "zone-boundary point k = (0.5, 0, 0.5)", "distance_to_the_next_conduction_band_eV": 0.8, "hole_mass_mₑ": 1.9, "hole_masses_by_direction_mₑ": {"in the ab plane": 1.3, "along c": 18}, "hole_density_of_states_mass_mₑ": 3.3, "effective_density_of_valence_states_at_300_K_per_cm3": 1.5e+20, "valence_top_at": "Γ", "distance_to_the_next_valence_band_eV": 0.0}, "structure": {"cell": {"a": 3.975, "c": 37.156}, "sites": [["Sm", "6c", 0, 0, 0.0827], ["Cu", "6c", 0, 0, 0.3095], ["P", "6c", 0, 0, 0.3736], ["Cl", "6c", 0, 0, 0.2053]], "relaxed_in": "r²SCAN+rVV10", "starting_structure": "a calculated one from the Alexandria database"}, "ground_state": {"method": "r²SCAN+rVV10", "program": "our DFT code", "energy_above_hull_meV_per_atom": 23, "magnetic_order_without_4f_moments": "none"}, "notes_on_the_results": {"notes": ["Two bands meet at the valence top, to within 5 meV."]}, "run_times": {"this_property": ["Our DFT code, r²SCAN+rVV10 single point with band energies, 3 runs (8 atoms, 128 k-points): from 11 s (bands at 1 k-point) to 13 s (bands at 51 k-points) on 4 vCPUs (Intel Xeon), summing to 37 s.", "Our DFT code, r²SCAN+rVV10 single point with band energies, 4 runs (8 atoms, 128 k-points): from 8 s (bands at 192 k-points) to 13 s (bands at 320 k-points) on 16 vCPUs (Intel Xeon), summing to 41 s.", "BoltzTraP2, band interpolation and Boltzmann transport (8 atoms, 6 bands, 495 irreducible k-points): 36 s on 4 vCPUs (AMD EPYC).", "Together these used 16 vCPU-minutes."]}}